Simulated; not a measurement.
{"formula": "TlTaS3", "space_group": "Pnma", "property": "relaxed structure and ground state", "method": {"name": "revPBE", "program": "dft", "in_general": "The crystal is relaxed with density functional theory in a plane-wave PAW code, using revPBE, a GGA functional, with spin. DFT starts from a learned potential's guess (PET-MAD or PET-OMat) where that lies near the starting structure, and from the starting structure too where the guess goes far. A few collinear magnetic orders are tried wherever a moment survives, and the relaxation keeps the starting symmetry unless such an order lowers it. All this is at 0 K, for perfectly ordered crystals, without zero-point energy, spin–orbit coupling, a Hubbard U or long-range dispersion forces.", "caveats": ["Spin–orbit coupling, which is left out, may narrow or close this gap. In our tests on 202 insulators with thallium, pooled over methods from PBE and r²SCAN to hybrids and G₀W₀, it took 0.15 eV off the gap in the median, and up to 1.0."]}, "structure": {"cell": {"a": 10.867, "b": 3.552, "c": 16.388}, "sites": [["Tl", "4c", -0.1377, 0.25, 0.2246], ["Ta", "4c", 0.3909, 0.25, 0.9133], ["S", "4c", 0.37, 0.25, 0.7753], ["S", "4c", 0.255, 0.25, 0.4506], ["S", "4c", 0.4459, 0.25, 0.0796]], "relaxed_in": "revPBE", "starting_structure": "a measured one from the Crystallography Open Database", "before_relaxation": {"space_group": "Pnma", "cell": {"a": 9.228, "b": 3.503, "c": 14.209}, "sites": [["Tl", "4c", 0.0272, 0.25, 0.1708], ["Ta", "4c", 0.3393, 0.25, 0.9306], ["S", "4c", 0.2454, 0.25, 0.7854], ["S", "4c", 0.3105, 0.25, 0.5015], ["S", "4c", 0.4758, 0.25, 0.1]]}}, "values": {"volume_Å3_per_atom": 31.63, "density_g_per_cm3": 5.06, "formation_energy_eV_per_atom": -0.773, "band_gap_eV": 0.84, "least_direct_gap_eV": 1.04, "magnetic_order": "none"}, "measured": ["The calculation began from the structure of COD 1535386 (Teske et al., Zeitschrift für anorganische und allgemeine Chemie 628, 1511, 2002)."], "notes_on_the_results": {"notes": ["Relaxed TlTaS₃: space group Pnma, 20 atoms in the primitive cell, 31.63 Å³ per atom, 5.06 g/cm³", "Neighbours: Tl has 6 S at 3.09 to 3.51 Å and 2 Tl at 3.55 Å. Ta has 6 S at 2.27 to 2.79 Å [TaS₆ octahedron, uneven bonds, angles 79 to 101°]. S1 has 1 Ta at 2.27 Å and 4 Tl (2 at 3.09 and 2 at 3.51 Å). S2 has 2 Ta at 2.46 Å (93° apart) and 1 Tl at 3.10 Å. S3 has 3 Ta (2 at 2.51 and 1 at 2.79 Å) and 1 Tl at 3.33 Å. The shortest Ta–Ta distance is 3.55 Å and Tl–Ta 3.98 Å.", "DFT ends in this structure from a learned potential's guess, which lay near the starting structure.", "Formation energy: −0.773 eV per atom, from hcp Tl (space group P6_3/mmc), bcc Ta (space group Im-3m) and orthorhombic S₈ (space group Fddd).", "Magnetism: no moments survive from a start with parallel spins.", "Band gap (revPBE): 0.84 eV, indirect, from a point near k = (0, 0.14, 0) to Γ. At their nearest, the two edges' k-points lie 0.24 Å⁻¹ apart. The least direct gap is 1.04 eV, at a point near k = (0, 0, 0.22). Spin–orbit coupling, which is left out, may narrow or close this gap. In our tests on 202 insulators with thallium, pooled over methods from PBE and r²SCAN to hybrids and G₀W₀, it took 0.15 eV off the gap in the median, and up to 1.0. Here k is in the reciprocal axes of the conventional cell."]}, "run_times": {"this_calculation": ["revPBE single point, 2 runs (20 atoms): 15 s (20 k-points, spin-polarised) and 23 s (80 k-points) on 4 vCPUs (AMD EPYC).", "revPBE relaxation, 3 runs (20 atoms): from 11 s (72 k-points, 5 steps) to 28 s (42 k-points, 17 steps) on 16 vCPUs (AMD EPYC), summing to 51 s.", "revPBE single point with band energies, 2 runs (20 atoms, 40 k-points): 7 s (bands at 22 k-points) and 16 s (bands at 76 k-points) on 16 vCPUs (AMD EPYC).", "Together these used 22 vCPU-minutes."]}}